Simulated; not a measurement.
{"formula": "RaNiAtO6", "space_group": "C2", "property": "magnetic ground state among collinear orders", "method": {"name": "r²SCAN+U (U = 2.4 eV on Ni)", "program": "dft", "known_error": "On oxides and halides with a U in our tests, it told rightly whether a magnet has a net moment or is an antiferromagnet in 158 of 184, missed measured ordered moments by 0.3 μB on average, and gave an order to 10 of 11 that really have none."}, "notes": ["The moments are spins alone, and a site's is that within a sphere whose radius is about 0.4 of its atom's shortest bond.", "A label such as O1 counts that element's sites, in the structure's order.", "The values with spin–orbit coupling rest on a further run, with no atom moved and the spins started along c. All the others leave it out.", "Nearly all the compounds of At and Ra from which the hull is built are copies of like elements' compounds, so a missing competing phase is likelier than usual.", "Spin–orbit coupling, left out unless a result names it, is strong in At. In our r²SCAN tests it raised four astatides' formation energies by 0.2 eV per At atom, lowered KAtF₄'s by as much, and narrowed the astatides' gaps by up to 0.9 eV.", "In our tests on oxides, the gap in r²SCAN with a U missed measured ones by 0.5 eV on average, and was about as often too wide as too narrow."], "caution": "Some of these results are doubtful; see the notes after them.", "structure": {"cell": {"a": 5.35, "b": 8.942, "c": 6.034, "beta": 91.74}, "sites": [["Ra", "2a", 0, 0, 0], ["Ni", "2b", 0, 0.6759, 0.5], ["At", "2b", 0, 0.3401, 0.5], ["O", "4c", 0.1185, 0.5197, 0.6811], ["O", "4c", 0.1868, 0.8191, 0.6757], ["O", "4c", 0.1879, 0.2067, 0.7041]], "relaxed_in": "r²SCAN+U (U = 2.4 eV on Ni)", "starting_structure": "a guess, made by putting other elements into another crystal's structure, with its cell estimated from like compounds, by learned potentials and a fit to DFT's volumes"}, "values": {"magnetic_order": "ferromagnetic", "kind_of_order_is_decided_in_this_method": false, "net_moment_μB_per_formula_unit": 1.0, "magnetisation_T": 0.081, "site_moments_μB": {"Ni": 1.0, "O1": -0.06, "O3": 0.06}, "with_spin_orbit": {"sizes_of_spin_moments_μB": {"Ni": 1.0}, "net_spin_moment_μB_per_formula_unit": 1.0}, "without_it_on_the_same_k_points": {"sizes_of_spin_moments_μB": {"Ni": 1.0}, "net_spin_moment_μB_per_formula_unit": 1.0}, "list_of_orders": [{"order": "parallel spins", "energy_meV_per_magnetic_atom": 0}, {"order": "spins opposed in none of the Ni–Ni pairs at 5.21 Å and all at 6.03 Å", "energy_meV_per_magnetic_atom": 0.2}, {"order": "spins opposed in half of the Ni–Ni pairs at 5.21 Å and all at 6.03 Å", "energy_meV_per_magnetic_atom": 2.0}, {"order": "spins opposed in half of the Ni–Ni pairs at 5.21 Å and none at 6.03 Å", "energy_meV_per_magnetic_atom": 2.1}, {"order": "spins opposed in all of the Ni–Ni pairs at 5.21 Å and all at 6.03 Å", "energy_meV_per_magnetic_atom": 3.0}]}, "ground_state": {"method": "r²SCAN+U", "program": "dft", "energy_above_hull_meV_per_atom": 69}, "notes_on_the_results": {"notes": ["By their coarse meshes of k-points, the list's energies can be several meV off.", "The crystal's relaxation began in space group P312 with 9 atoms in the primitive cell, and didn't keep that symmetry.", "The magnetic order is undecided, since the lowest states are too close to rank with confidence. One of them has opposed spins and no net moment, and the values are for another.", "This is the lowest state found from eight collinear starts. The list's distances and energies, per Ni, are from rougher runs with fewer k-points, on the structure relaxed from parallel spins. With the full k-points, and relaxed only where that promised a gain, the best other state lies 0.2 meV per Ni higher. The gap depends on the order: in r²SCAN+U and on the same k-points, another state, with opposed spins and no net moment, has a gap that is 0.10 eV wider. In the rougher runs, an opposed order at +2.0 meV per Ni has a gap in r²SCAN+U that is 0.23 eV wider than parallel spins'. The list leaves out further states, from +3.0 up.", "The electrons with a U may settle in several states, and this is the lowest that a search found in this cell."]}}